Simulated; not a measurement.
{"series": "on several surfaces: AlEt₃ monomer dissociates at its bond to Et", "what_changes": "the surface", "about": "These values are gathered from the members' own records, and the series may have further members that aren't given here. A pair of members is compared in the methods that have both. The methods disagree on it if two put it in opposite orders, each by more than any stated margin, and it's otherwise too close to tell if one is within that margin. Signs are counted likewise. A percentage is null where the mean size is within the margin. Agreement between methods doesn't show that they're right.", "quantities": [{"quantity": "the adsorption energy, in eV", "methods_and_checks": ["Plane-wave PAW DFT on slabs in VASP 6.6.1, with no zero-point terms. A learned potential proposed the structures, r²SCAN+rVV10 converged them, and any other method is a single point on those. This sort of step missed our check against measurements. Against 2 measured activation energies of water's and methanol's sticking on Si(001), with zero-point terms added, r²SCAN+rVV10 was off by 0.45 eV on average (123% of their mean size), and too low in each. On the same structures the error was 0.27 eV (74%) in HSE06-D3(BJ), 0.33 eV (92%) in rev-vdW-DF2, 0.15 eV (40%) in RPBE. An apparent activation energy of sticking is only a rough measure of the saddle's energy from the gas. No precursor was checked. These checks, and any counts of repeated searches, are from calculations in our DFT code, another code. On our DFT code's structures for 81 cases, VASP's barriers and energies differed from that code's by a mean 0.016 eV in r²SCAN+rVV10 (1.4% of their mean size), by 0.009 eV or less in HSE06-D3(BJ) and RPBE (under 1%), and by 0.031 eV in rev-vdW-DF2 (3%). In the 38 quickest of 64 cases that were repeated whole, r²SCAN+rVV10's values differed by a median 0.013 eV (1%). But three of those searches ended with another path or site, and had values up to fourfold, or 1.5 eV, apart. RPBE has no dispersion term, so can put a state that dispersion binds, as it does a large adsorbed molecule, far too high. The methods' agreement is therefore also counted without it."], "members": [{"member": "bare Si(100), with buckled dimers (p(2×2))", "r²SCAN+rVV10": -1.46, "HSE06-D3(BJ)": -1.52, "rev-vdW-DF2": -1.4, "RPBE": -0.12}, {"member": "bare α-Al₂O₃(0001)", "r²SCAN+rVV10": -3.02, "HSE06-D3(BJ)": -3.1, "rev-vdW-DF2": -2.64, "RPBE": -0.74}], "agreement": {"margin": 0.03, "all methods but RPBE": {"on_each_member's_sign": {"agree": 2, "disagree": 0}, "on_each_pair's_order": {"agree": 1, "disagree": 0}}, "all methods": {"on_each_member's_sign": {"agree": 2, "disagree": 0}, "on_each_pair's_order": {"agree": 1, "disagree": 0}}, "HSE06-D3(BJ) against r²SCAN+rVV10": {"on_each_member's_sign": {"agree": 2, "disagree": 0}, "on_each_pair's_order": {"agree": 1, "disagree": 0}, "mean_difference": -0.07, "mean_absolute_difference_as_percent_of_the_mean_size": 3.1, "mean_absolute_difference_in_changes_between_members_as_percent_of_their_mean_size": 1.3}, "rev-vdW-DF2 against r²SCAN+rVV10": {"on_each_member's_sign": {"agree": 2, "disagree": 0}, "on_each_pair's_order": {"agree": 1, "disagree": 0}, "mean_difference": 0.22, "mean_absolute_difference_as_percent_of_the_mean_size": 9.8, "mean_absolute_difference_in_changes_between_members_as_percent_of_their_mean_size": 20.5}, "RPBE against r²SCAN+rVV10": {"on_each_member's_sign": {"agree": 2, "disagree": 0}, "on_each_pair's_order": {"agree": 1, "disagree": 0}, "mean_difference": 1.81, "mean_absolute_difference_as_percent_of_the_mean_size": 80.8, "mean_absolute_difference_in_changes_between_members_as_percent_of_their_mean_size": 60.3}}}, {"quantity": "the reaction energy, in eV", "methods_and_checks": ["Plane-wave PAW DFT on slabs in VASP 6.6.1, with no zero-point terms. A learned potential proposed the structures, r²SCAN+rVV10 converged them, and any other method is a single point on those. This sort of step missed our check against measurements. Against 2 measured activation energies of water's and methanol's sticking on Si(001), with zero-point terms added, r²SCAN+rVV10 was off by 0.45 eV on average (123% of their mean size), and too low in each. On the same structures the error was 0.27 eV (74%) in HSE06-D3(BJ), 0.33 eV (92%) in rev-vdW-DF2, 0.15 eV (40%) in RPBE. An apparent activation energy of sticking is only a rough measure of the saddle's energy from the gas. No precursor was checked. These checks, and any counts of repeated searches, are from calculations in our DFT code, another code. On our DFT code's structures for 81 cases, VASP's barriers and energies differed from that code's by a mean 0.016 eV in r²SCAN+rVV10 (1.4% of their mean size), by 0.009 eV or less in HSE06-D3(BJ) and RPBE (under 1%), and by 0.031 eV in rev-vdW-DF2 (3%). In the 38 quickest of 64 cases that were repeated whole, r²SCAN+rVV10's values differed by a median 0.013 eV (1%). But three of those searches ended with another path or site, and had values up to fourfold, or 1.5 eV, apart. RPBE has no dispersion term, so can put a state that dispersion binds, as it does a large adsorbed molecule, far too high. The methods' agreement is therefore also counted without it."], "members": [{"member": "bare Si(100), with buckled dimers (p(2×2))", "r²SCAN+rVV10": -3.32, "HSE06-D3(BJ)": -3.41, "rev-vdW-DF2": -3.11, "RPBE": -1.71}, {"member": "bare α-Al₂O₃(0001)", "r²SCAN+rVV10": -3.69, "HSE06-D3(BJ)": -3.85, "rev-vdW-DF2": -3.36, "RPBE": -1.66}], "agreement": {"margin": 0.03, "all methods but RPBE": {"on_each_member's_sign": {"agree": 2, "disagree": 0}, "on_each_pair's_order": {"agree": 1, "disagree": 0}}, "all methods": {"on_each_member's_sign": {"agree": 2, "disagree": 0}, "on_each_pair's_order": {"agree": 0, "disagree": 1}}, "HSE06-D3(BJ) against r²SCAN+rVV10": {"on_each_member's_sign": {"agree": 2, "disagree": 0}, "on_each_pair's_order": {"agree": 1, "disagree": 0}, "mean_difference": -0.125, "mean_absolute_difference_as_percent_of_the_mean_size": 3.6, "mean_absolute_difference_in_changes_between_members_as_percent_of_their_mean_size": 18.9}, "rev-vdW-DF2 against r²SCAN+rVV10": {"on_each_member's_sign": {"agree": 2, "disagree": 0}, "on_each_pair's_order": {"agree": 1, "disagree": 0}, "mean_difference": 0.27, "mean_absolute_difference_as_percent_of_the_mean_size": 7.7, "mean_absolute_difference_in_changes_between_members_as_percent_of_their_mean_size": 32.4}, "RPBE against r²SCAN+rVV10": {"on_each_member's_sign": {"agree": 2, "disagree": 0}, "on_each_pair's_order": {"agree": 0, "disagree": 1}, "mean_difference": 1.82, "mean_absolute_difference_as_percent_of_the_mean_size": 51.9, "mean_absolute_difference_in_changes_between_members_as_percent_of_their_mean_size": 113.5}}}]}